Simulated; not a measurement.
{"formula": "Li2Tl2PuS4", "space_group": "C2/m", "property": "electric field gradients and quadrupole couplings", "method": {"name": "r²SCAN", "program": "dft", "known_error": "In our tests on 74 crystals, none a known magnet or with a U, 83 quadrupole couplings lay typically 10% from the measured ones, but small ones can be far off, and in four salts with nearly degenerate d orbitals Fe's Mössbauer splittings were mostly 1.6 to 3 times too large."}, "notes": ["The gradients are for atoms at rest. Vzz is the tensor's principal value of largest size. A coupling is the size of eQVzz/h, for the isotope's tabulated quadrupole moment Q (Stone, IAEA, INDC(NDS)-0833, 2021). A site's number counts its element's sites in the structure's order.", "Spin–orbit coupling is left out, which can move the gradients at and beside Tl and Pu. In our tests it moved some heavy elements' by next to nothing, and Bi's in Bi₂Se₃ by over half.", "We haven't compared a gradient at Tl with measurement, so the known error doesn't cover it.", "The gradients are those of the magnetic state, whose order, uneven filling of the orbitals or slight distortion can give a site a gradient or an asymmetry that the structure's symmetry forbids. Where it makes a site's atoms differ, the largest is given. An NQR line leaves out the hyperfine field of that order, which would split it.", "The remaining notes are on the crystal's structure and ground state.", "A partly filled 5f shell has several states in r²SCAN, and a calculation can end in one that is up to 0.1 eV per atom above the lowest, with another gap and another ranking of the magnetic orders.", "r²SCAN puts the filled 5f levels of plutonium too high and the empty ones too low, so the real gap may be much wider than r²SCAN's.", "With spin–orbit coupling a gap in r²SCAN is usually too narrow, so it needn't be nearer the real one than the gap without.", "r²SCAN can choose the wrong magnetic order, or give one to a crystal that really has none."], "caution": "Some of these results are doubtful; see the notes after them.", "values": {"sites": {"Li": {"Vzz_1e21_V_per_m2": 0.028, "asymmetry": 0.9, "Vzz_axis": "at 48° to its shortest bond (to S)", "isotope": "7Li", "quadrupole_coupling_size_MHz": 0.027, "highest_NQR_line_MHz": 0.015}, "Tl": {"Vzz_1e21_V_per_m2": -5.27, "asymmetry": 0.06}, "Pu": {"Vzz_1e21_V_per_m2": null}, "S1": {"Vzz_1e21_V_per_m2": 0.98, "asymmetry": 0.22, "isotope": "33S", "quadrupole_coupling_size_MHz": 1.64, "highest_NQR_line_MHz": 0.825}, "S2": {"Vzz_1e21_V_per_m2": -1.31, "asymmetry": 0.19, "isotope": "33S", "quadrupole_coupling_size_MHz": 2.2, "highest_NQR_line_MHz": 1.1}}}, "structure": {"cell": {"a": 14.76, "b": 4.098, "c": 7.407, "beta": 110.7}, "sites": [["Li", "4i", 0.3177, 0, 0.0124], ["Tl", "4i", 0.1399, 0, 0.5599], ["Pu", "2a", 0, 0, 0], ["S", "4i", 0.1957, 0, 0.1703], ["S", "4i", 0.4842, 0, 0.227]], "relaxed_in": "r²SCAN", "starting_structure": "a calculated one from the Alexandria database"}, "ground_state": {"method": "r²SCAN", "program": "dft", "energy_above_hull_meV_per_atom": 27, "magnetic_order": "ferromagnetic"}, "notes_on_the_results": {"notes": ["In 10²¹ V/m², Vzz comes out as −24.6 (asymmetry 0.91) at Pu. That isn't given as a value, since the f shell may be partly filled, and this calculation can't be relied on for which of its orbitals are filled.", "Where the asymmetry is near 1, Vzz's sign and axis say little.", "The remaining notes are on the crystal's structure and ground state.", "The ground state's moments on plutonium are the spins alone, without the orbital moments that spin–orbit coupling brings. The real moments on plutonium, and their order, may be quite different, or they may vanish."]}, "run_times": {"this_property": ["r²SCAN single point with electric field gradients (9 atoms, 240 k-points, spin-polarised): 45 s on 16 vCPUs (Intel Xeon)."]}}